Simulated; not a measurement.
{"formula": "Nb3Sb", "space_group": "Pm-3n", "property": "phonon spectrum", "method": {"name": "harmonic phonons by finite displacements in r²SCAN", "program": "The DFT code for the forces and phonopy 4.13 for the interpolation, with our own scripts for the force constants and sums", "known_error": "In our tests on crystals that r²SCAN makes metals without moments, the entropy at 298 K was typically 2% from the measured one and at worst 13% too low (13 crystals), the highest optical frequency at Γ, without any longitudinal shift, typically 4% and at worst 14% (14), and the zone's boundary wasn't tested."}, "notes": ["The force constants are from frozen waves at 4 distinct wavevectors, on a superlattice that is at least 10 Å across.", "The electrons are smeared by 0.15 eV, which weakens any anomaly that comes from the Fermi surface.", "The sums over the modes are given whether or not the crystal survives to each temperature, and leave out anharmonicity, thermal expansion and the electrons' part.", "The k-points can move a metal's low modes far: in our tests a denser mesh raised one by half in one metal, and made a large imaginary one real in another.", "An instability that the Fermi surface causes between the calculated wavevectors could be missed, as could a weak one to a uniform strain.", "The Debye temperature is that of a Debye spectrum with the same mean frequency, and can lie far from the usual one, which rests on the sound waves.", "The dispersion's lines are in the reciprocal axes of the conventional cell, and run from Γ up to the wave that doubles the primitive cell. A point with * is interpolated, which is least sure for the lowest branches, and can make a real mode imaginary.", "The values leave out spin–orbit coupling."], "structure": {"cell": {"a": 5.281}, "sites": [["Nb", "6c", 0.25, 0, 0.5], ["Sb", "2a", 0, 0, 0]], "relaxed_in": "r²SCAN", "starting_structure": "a measured one from the Crystallography Open Database"}, "values": {"has_imaginary_modes": false, "highest_frequency_cm-1": 259, "optical_frequencies_at_gamma_cm-1": [111, 111, 111, 149, 149, 149, 155, 155, 155, 166, 166, 166, 190, 190, 190, 214, 214, 214, 232, 241, 241], "frequencies_at_zone_boundary_cm-1": {"X": [76, 76, 87, 87, 141, 141, 157, 157, 160, 160, 164, 164, 168, 168, 188, 188, 208, 208, 211, 211, 212, 212, 248, 248], "M": [88, 88, 134, 141, 141, 148, 151, 152, 155, 155, 171, 171, 176, 179, 179, 191, 205, 214, 214, 215, 217, 217, 222, 259], "R": [138, 138, 138, 138, 138, 138, 154, 154, 154, 154, 171, 171, 184, 184, 184, 184, 184, 184, 223, 223, 223, 223, 223, 223]}, "dispersion_cm-1": {"(ζ, 0, 0)": {"ζ = 0": [0, 0, 0, 111, 111, 111, 149, 149, 149, 155, 155, 155, 166, 166, 166, 190, 190, 190, 214, 214, 214, 232, 241, 241], "ζ = 1/8*": [25, 25, 49, 108, 108, 117, 148, 148, 155, 156, 159, 159, 167, 167, 167, 188, 193, 193, 210, 214, 214, 233, 241, 242], "ζ = 1/4*": [47, 47, 94, 101, 101, 130, 145, 145, 160, 160, 160, 168, 170, 175, 175, 185, 199, 199, 201, 214, 214, 233, 243, 245], "ζ = 3/8*": [66, 66, 93, 93, 133, 142, 142, 147, 158, 158, 165, 169, 173, 185, 185, 185, 194, 205, 205, 213, 213, 225, 246, 248], "ζ = 1/2": [76, 76, 87, 87, 141, 141, 157, 157, 160, 160, 164, 164, 168, 168, 188, 188, 208, 208, 211, 211, 212, 212, 248, 248]}, "(ζ, ζ, 0)": {"ζ = 0": [0, 0, 0, 111, 111, 111, 149, 149, 149, 155, 155, 155, 166, 166, 166, 190, 190, 190, 214, 214, 214, 232, 241, 241], "ζ = 1/8*": [34, 40, 65, 105, 112, 115, 146, 152, 155, 158, 163, 165, 166, 167, 168, 188, 193, 195, 210, 211, 214, 235, 241, 243], "ζ = 1/4*": [64, 79, 96, 113, 119, 127, 140, 156, 161, 169, 169, 171, 172, 178, 180, 184, 196, 201, 205, 206, 214, 235, 239, 249], "ζ = 3/8*": [82, 90, 115, 133, 136, 136, 141, 152, 167, 171, 173, 175, 177, 177, 181, 189, 196, 200, 205, 214, 216, 228, 232, 256], "ζ = 1/2": [88, 88, 134, 141, 141, 148, 151, 152, 155, 155, 171, 171, 176, 179, 179, 191, 205, 214, 214, 215, 217, 217, 222, 259]}, "(ζ, ζ, ζ)": {"ζ = 0": [0, 0, 0, 111, 111, 111, 149, 149, 149, 155, 155, 155, 166, 166, 166, 190, 190, 190, 214, 214, 214, 232, 241, 241], "ζ = 1/8*": [47, 47, 77, 108, 112, 112, 149, 153, 153, 163, 163, 165, 168, 168, 169, 191, 191, 197, 209, 211, 211, 236, 242, 242], "ζ = 1/4*": [89, 89, 114, 117, 119, 119, 161, 161, 164, 169, 169, 170, 176, 176, 183, 190, 190, 201, 204, 207, 207, 239, 242, 242], "ζ = 3/8*": [121, 121, 128, 128, 128, 128, 164, 164, 168, 168, 175, 175, 175, 180, 181, 186, 186, 193, 209, 212, 212, 233, 236, 236], "ζ = 1/2": [138, 138, 138, 138, 138, 138, 154, 154, 154, 154, 171, 171, 184, 184, 184, 184, 184, 184, 223, 223, 223, 223, 223, 223]}}, "density_of_states": {"bin_width_cm-1": 20, "percent_of_modes": [0, 0, 1, 2, 6, 7, 8, 11, 23, 16, 15, 6, 6]}, "mean_frequency_cm-1": 170, "mean_frequency_by_element_cm-1": {"Nb": 176, "Sb": 154}, "debye_temperature_of_the_mean_frequency_K": 327, "widest_gap_cm-1": 0, "zero_point_energy_meV_per_atom": 31.7, "vibrational_free_energy_meV_per_atom": {"50 K": 31, "100 K": 29, "200 K": 12, "298 K": -16, "600 K": -144, "1000 K": -374}, "vibrational_entropy_J_per_K_mol_atoms": {"50 K": 2.0, "100 K": 9.3, "200 K": 22.5, "298 K": 31.6, "600 K": 48.5, "1000 K": 61.1}, "isochoric_heat_capacity_J_per_K_mol_atoms": {"50 K": 5.6, "100 K": 15.4, "200 K": 21.9, "298 K": 23.5, "600 K": 24.6, "1000 K": 24.8}, "isochoric_specific_heat_at_298_K_J_per_g_K": 0.235, "mean_on_site_force_constant_N_per_m": {"Nb": 180, "Sb": 185}, "rms_displacement_along_one_axis_at_298_K_Å": {"Nb": 0.06, "Sb": 0.062}, "rms_displacement_along_one_axis_at_0_K_Å": {"Nb": 0.034, "Sb": 0.032}}, "measured": ["Measured: Debye temperature 345 K (by calorimetry).", "Measured on Nb0.75Sb0.25 (alloy, Pm-3n): heat capacity 24.45 J/(mol K) (300 K, heat-pulse calorimetry).", "Measured on Nb0.75Sb0.25 (alloy, Pm-3n): heat capacity 24.45 J/(mol K), or 24.45 J/(K·mol of atoms) (300 K, heat-pulse calorimetry).", "Measured: highest zone-centre phonon 257 cm⁻¹ (single crystal, 283 K, Raman scattering).", "Measured: highest zone-centre phonon 264.6 cm⁻¹ (single crystal, 33 K, Raman scattering)."], "ground_state": {"method": "r²SCAN", "program": "dft", "energy_above_hull_meV_per_atom": 0, "magnetic_order": "none"}, "notes_on_the_results": {"notes": ["The zone's boundary is listed only where a wave doubles the cell. The softest mode there has 53% of its kinetic energy on Nb and 47% on Sb, and moves the atoms mostly across the wavevector. Sb moves furthest.", "The spectrum has no gap wider than 6 cm⁻¹."]}, "run_times": {"this_property": ["r²SCAN single point (8 atoms, 864 k-points): 11 s on 4 vCPUs (AMD EPYC).", "r²SCAN single point, 8 runs: from 24 s (8 atoms, 864 k-points) to 78 s (16 atoms, 432 k-points) on 16 vCPUs (AMD EPYC), summing to 7.2 min.", "phonopy, phonon spectrum and thermal properties from given force constants (8 atoms): 1 s on 4 vCPUs (AMD EPYC).", "phonopy, phonon density of states from given force constants (8 atoms): 2 s on 4 vCPUs (AMD EPYC).", "phonopy, phonon dispersion from given force constants (8 atoms): 2 s on 4 vCPUs (AMD EPYC).", "Together these used 1.9 vCPU-hours."]}}